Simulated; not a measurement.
{"formula": "In2SnBr2Cl2", "space_group": "C2/m", "property": "Bader charges", "method": {"name": "r²SCAN+rVV10, with Bader's analysis of the density", "program": "our DFT code", "known_error": "In our tests on over 100 crystals, our DFT code's and VASP's mean charges of an element differed by 0.01 e in the median, and by about 0.3 e at most, in perchlorates, where our DFT code's match a calculation with all the electrons."}, "notes": ["A Bader charge is not an oxidation state: in a salt it's usually smaller, and in an alloy it also counts how the atoms share the space.", "Our own script averages the atoms' charges, and gives any maximum of the density on a bond between two like atoms of a non-metal or metalloid to those atoms.", "The values leave out spin–orbit coupling.", "The remaining notes are on the crystal's structure and ground state.", "The gap of a halide in r²SCAN+rVV10 is typically 25 to 35% too narrow, by our tests."], "values": {"mean_charges_e": {"In": 0.76, "Sn": 1.28, "Br": -0.67, "Cl": -0.73}, "mean_basin_volumes_Å3": {"In": 30.0, "Sn": 21.9, "Br": 39.6, "Cl": 30.3}}, "structure": {"cell": {"a": 15.827, "b": 4.252, "c": 7.237, "beta": 114.39}, "sites": [["In", "4i", 0.142, 0, 0.6145], ["Sn", "2a", 0, 0, 0], ["Br", "4i", 0.2041, 0, 0.2202], ["Cl", "4i", 0.4923, 0, 0.2514]], "relaxed_in": "r²SCAN+rVV10", "starting_structure": "a calculated one from the Alexandria database"}, "ground_state": {"method": "r²SCAN+rVV10", "program": "our DFT code", "energy_above_hull_meV_per_atom": 76, "magnetic_order": "none"}, "run_times": {"this_property": ["Our DFT code, r²SCAN+rVV10 single point with Bader charges (7 atoms, 200 k-points): 27 s on 4 vCPUs (Intel Xeon)."]}}